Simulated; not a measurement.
{"formula": "Li4PaNp3S8", "space_group": "R-3m", "property": "magnetic ground state among collinear orders", "method": {"name": "r²SCAN", "program": "dft", "known_error": "On compounds of Ce, Yb and the actinides in our tests, it told rightly whether a magnet has a net moment or is an antiferromagnet in 29 of 41, and gave moments to 30 of 43 that have no magnetic order."}, "notes": ["The moments are spins alone, and a site's is that within a sphere whose radius is about 0.4 of its atom's shortest bond.", "A label such as S1 counts that element's sites, in the structure's order.", "The values with spin–orbit coupling rest on a further run, with no atom moved and the spins started along c. All the others leave it out. A small change in an actinide's spin doesn't show that the coupling matters little.", "The polarisation is averaged over about 0.1 eV.", "Few compounds of Pa have been made, so a missing competing phase is likelier than usual.", "A partly filled 5f shell has several states in r²SCAN, and a calculation can end in one that is up to 0.1 eV per atom above the lowest, with another gap and another ranking of the magnetic orders.", "The moments on protactinium and neptunium are the spins alone, without the orbital moment, which opposes the spin and is usually as large or larger. The real moments on protactinium and neptunium, and their order, may be quite different, or they may vanish.", "r²SCAN can give a metal moments that are too large, or that the real one lacks, and can choose the wrong order."], "caution": "Some of these results are doubtful; see the notes after them.", "structure": {"cell": {"a": 7.942, "c": 18.678}, "sites": [["Li", "3a", 0, 0, 0], ["Li", "9e", 0.5, 0, 0], ["Pa", "3b", 0, 0, 0.5], ["Np", "9d", 0.5, 0, 0.5], ["S", "6c", 0, 0, 0.2521], ["S", "18h", 0.1633, 0.8367, 0.5857]], "relaxed_in": "r²SCAN", "starting_structure": "a calculated one from the Alexandria database"}, "values": {"magnetic_order": "ferromagnetic", "kind_of_order_is_decided_in_this_method": true, "net_moment_μB_per_formula_unit": 14.0, "magnetisation_T": 0.48, "site_moments_μB": {"Pa": 1.06, "Np": 3.67, "S1": -0.04}, "spin_polarisation_at_fermi_level_percent": 100, "whole_band_gap_of_the_insulating_spin_eV": 3.02, "with_spin_orbit": {"sizes_of_spin_moments_μB": {"Pa": 0.97, "Np": 3.52}, "net_spin_moment_μB_per_formula_unit": 13.55}, "without_it_on_the_same_k_points": {"sizes_of_spin_moments_μB": {"Pa": 1.07, "Np": 3.67}, "net_spin_moment_μB_per_formula_unit": 14.0}, "list_of_orders": [{"order": "parallel spins", "energy_meV_per_magnetic_atom": 0}, {"order": "spins opposed in none of the Np–Pa pairs at 3.97 Å, all at 6.63 Å and none at 6.88 Å", "energy_meV_per_magnetic_atom": 9.6}, {"order": "spins opposed in 1/3 of the Np–Pa pairs at 3.97 Å, 1/3 at 6.63 Å and 2/3 at 6.88 Å", "energy_meV_per_magnetic_atom": 36}, {"order": "spins opposed in 1/3 of the Np–Pa pairs at 3.97 Å, 2/3 at 6.63 Å and 2/3 at 6.88 Å", "energy_meV_per_magnetic_atom": 44}, {"order": "spins opposed in all of the Np–Pa pairs at 3.97 Å, none at 6.63 Å and all at 6.88 Å (0.7 μB on Pa)", "energy_meV_per_magnetic_atom": 81}, {"order": "Np opposed to Pa (spins opposed in all of the Np–Pa pairs at 3.97 Å, all at 6.63 Å and all at 6.88 Å) (0.6 μB on Pa)", "energy_meV_per_magnetic_atom": 85}]}, "ground_state": {"method": "r²SCAN", "program": "dft", "energy_above_hull_meV_per_atom": 42}, "notes_on_the_results": {"notes": ["By their coarse meshes of k-points, the list's energies can be several meV off.", "This is the lowest state found from 16 collinear starts. The list's distances and energies, per Pa or Np atom, are from rougher runs with fewer k-points, on the structure relaxed from parallel spins. With the two compared states relaxed and with the full k-points, the best other state lies 8.7 meV per Pa or Np atom higher. The list leaves out further states, from +47 up.", "It is a half-metal, with its gap in the minority spin. r²SCAN puts the filled 5f levels of protactinium and neptunium too high and the empty ones too low, which can close a gap, and then makes its magnetic order and spin polarisation unreliable.", "Spin–orbit coupling takes the ground state's density of states at the Fermi level from 0.22 to 0.27 per eV per atom."]}}